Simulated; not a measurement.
{"property": "hyperfine couplings of a paramagnetic defect, as ESR and ENDOR would see them", "host": "zircon, ZrSiO₄", "formula": "ZrSiO4", "defect": "F on a site of O next to N on a site of O", "symbol": "F_O–N_O", "charge": 1, "spin_S": "1/2", "method": "Every coupling is calculated by DFT, and not measured, in the plane-wave PAW program VASP 6.6.1 (a patched build), with the tensors as in Szász, Hornos, Marsman and Gali (Phys. Rev. B 88, 075202). Each is under its method's name: the screened hybrid HSE06; DD-PBE0, an unscreened hybrid with a share of 1/ε∞ = 0.257 of exact exchange (with ε∞ from r²SCAN in our DFT code); the meta-GGA r²SCAN; or the GGA PBEsol. With less exact exchange a trapped carrier tends to spread further. The cell has 180 sites, on r²SCAN's lattice from our DFT code, with the Γ point alone, a cutoff of 400 eV and the PAW files F, N, O, Si_GW and Zr_sv_GW. The starting structure and the spin came from an earlier search over sites, shapes and spins, in r²SCAN and HSE06 in our DFT code. HSE06 relaxed it at that spin, aiming at forces under 0.05 eV/Å. Each method was then made self-consistent at that one structure and spin, from HSE06's orbitals. The contact term includes VASP's perturbative term for the core's polarisation at F, N and O, which VASP finds with a GGA's potential in every method. It leaves out the frozen core's polarisation at Si and Zr. The calculation is scalar-relativistic, with no spin–orbit coupling, and so has no g shift and no orbital term. It has no vibrations either. Nuclear spins, moments and abundances are from EasySpin's table, after Stone (IAEA INDC(NDS)-0658 and 0650).", "lab_check": "For nuclei other than transition-metal guests' own, the method passed its check against 73 measured couplings of 45 centres: HSE06's median error in a coupling's size was 7%, with 65 within 30%. DD-PBE0's was 7%, r²SCAN's 10% and PBEsol's 19%. HSE06's median error in 16 measured quadrupole couplings' sizes was 8%, and 58 of 71 centres had the point group of their source's model. Signs weren't checked, and many of the measured values were read from abstracts or from others' tables. Another 8 measured centres have no finished calculation.", "known_error": "In tests in HSE06 on a few centres, the largest coupling of the atom with the most spin changed by up to 7% in a cell twice as large (5 centres, in SiC, AlN, Si₃N₄ and HfO₂), by up to 3% with a higher cutoff and finer grids (9 centres), and by under 1% when relaxed further (10). In the first two of those tests, weaker couplings changed by up to 11% and 6%. All of those were at the Γ point. For five more centres in smaller cells of InGaZnO₄, In₂O₃ and ZnO, three of them at a mean-value point, the higher cutoff and finer grids changed none by over 4%. In narrower gaps the spin reaches further, and the errors are larger: for Se⁺ in Si, in PBEsol, 512 sites on a mesh changed the nearest Si's coupling by about 20%, and a weaker one by over a factor of two. Each PAW file was tested on a few small radicals or free ions, against all-electron X2C in PySCF in the same functional, with the coupling's operator by our own code. Each isotope below has VASP's error in a for the worst test with s-like spin, and for the worst with pure p or d spin, whose a comes from polarisation alone, where there was such a test. Those errors are percentages of the all-electron HSE06 value, and a positive one lies on the side away from zero. With p or d spin, much of r²SCAN's and PBEsol's difference from HSE06 in a is this error in the core's treatment, so b and the atoms' spins compare the functionals more fairly. The field gradients weren't tested in that way. Quadrupole couplings of B, Zn, Ga, Ge and In may be somewhat off. Searching 61 defects again, with three times the random moves, found a lower state at 7 of their 183 stable charges (4%).", "definitions": "Couplings are for H = S·A·I, with the state's whole spin S, and include the sign of the isotope's magnetic moment. The isotropic part a is the contact term. The axial part b is half of the dipolar principal value of largest size, so an axial tensor has a + 2b along its axis and a − b across it. At g = 2, 28.0 MHz splits a line by 1 mT. Vzz is the electric field gradient's principal value of largest size, and η is |Vxx − Vyy|/|Vzz|. In the methods other than HSE06, b and Vzz are from the principal values whose axes lie nearest to HSE06's. An atom's spin is the net spin, in electrons, of all the space that is nearer to it than to any other atom, so a vacancy's is shared among its neighbours. The parts by angular momentum are those within its PAW sphere, which misses much of a diffuse orbital and can take in some of a neighbour's. Places are in Å from the defect's middle. They and the axes are in the Cartesian frame of the primitive cell below. A small v is a vacancy.", "notes": ["A small a of Zr is rough, and wasn't used in finding the point group. The couplings were calculated with VASP's fine grid doubled. "], "structure_in_HSE06": {"in_words": "One F lies on a 3-fold site of O, with 1 Si at 1.66 Å and 2 Zr at 2.34 to 2.61 Å. One N lies on a 3-fold site of O, with 1 Si at 1.74 Å and 2 Zr at 2.22 to 2.30 Å. Those two atoms are 2.61 Å apart.", "atoms_as_element_x_y_z_spin": ["F 0.00 0.43 1.23 0.00", "N 0.00 -0.43 -1.23 0.87", "Si 0.00 1.80 2.17 0.00", "Si 0.00 -1.71 -2.41 0.01", "Zr 0.00 1.77 -1.01 -0.01", "Zr 0.00 -1.82 0.60 -0.01", "O 0.00 2.85 0.97 0.00", "O 0.00 -2.94 -1.34 0.01", "O 1.23 1.70 3.18 0.00", "O -1.23 1.70 3.18 0.00", "O -1.21 -1.68 2.49 0.00", "O 1.21 -1.68 2.49 0.00", "O -2.07 -1.66 0.15 0.03", "O 2.07 -1.66 0.15 0.03", "O 1.22 -1.69 -3.48 0.01", "O -1.22 -1.69 -3.48 0.01", "O 2.05 1.61 -0.48 0.01", "O -2.05 1.62 -0.48 0.01", "O 1.21 1.68 -2.85 0.01", "O -1.21 1.69 -2.85 0.01"]}, "spin_on_all_atoms_by_element": {"HSE06": {"F": 0.0, "N": 0.87, "O": 0.13, "Si": 0.01, "Zr": -0.02}, "DD-PBE0": {"F": 0.0, "N": 0.88, "O": 0.13, "Si": 0.01, "Zr": -0.02}, "r²SCAN": {"F": 0.0, "N": 0.85, "O": 0.15, "Si": 0.01, "Zr": -0.02}, "PBEsol": {"F": 0.0, "N": 0.79, "O": 0.21, "Si": 0.01, "Zr": -0.01}}, "isotopes": {"¹⁴N": {"I": "1", "γ/2π_MHz/T": 3.078, "Q_barn": 0.02044, "natural_abundance_percent": 99.632, "tests_on_radicals": {"with s-like spin": {"all_electron_a_in_HSE06_MHz": 127, "VASP's_error_percent": {"HSE06": 2, "r²SCAN": 13, "PBEsol": 5}}, "with pure p spin": {"all_electron_a_in_HSE06_MHz": 26.2, "VASP's_error_percent": {"HSE06": 6, "r²SCAN": 67, "PBEsol": 22}}, "VASP's_error_in_b_in_HSE06_percent": 3}}, "¹⁹F": {"I": "1/2", "γ/2π_MHz/T": 40.078, "natural_abundance_percent": 100.0, "tests_on_radicals": {"with s-like spin": {"all_electron_a_in_HSE06_MHz": 999, "VASP's_error_percent": {"HSE06": -1, "r²SCAN": 7, "PBEsol": 0}}, "with pure p spin": {"all_electron_a_in_HSE06_MHz": 153, "VASP's_error_percent": {"HSE06": 32, "r²SCAN": 205, "PBEsol": 59}}, "VASP's_error_in_b_in_HSE06_percent": 1}}, "²⁹Si": {"I": "1/2", "γ/2π_MHz/T": -8.465, "natural_abundance_percent": 4.6832, "tests_on_radicals": {"with s-like spin": {"all_electron_a_in_HSE06_MHz": -416, "VASP's_error_percent": {"HSE06": 1, "r²SCAN": -5, "PBEsol": 2}}, "with pure p spin": {"all_electron_a_in_HSE06_MHz": -145, "VASP's_error_percent": {"HSE06": 3, "r²SCAN": -15, "PBEsol": 8}}, "VASP's_error_in_b_in_HSE06_percent": -1}}, "¹⁷O": {"I": "5/2", "γ/2π_MHz/T": -5.774, "Q_barn": -0.0256, "natural_abundance_percent": 0.038, "tests_on_radicals": {"with s-like spin": {"all_electron_a_in_HSE06_MHz": -275, "VASP's_error_percent": {"HSE06": 3, "r²SCAN": 15, "PBEsol": 6}}, "with pure p spin": {"all_electron_a_in_HSE06_MHz": -58.8, "VASP's_error_percent": {"HSE06": 5, "r²SCAN": 69, "PBEsol": 19}}, "VASP's_error_in_b_in_HSE06_percent": 2}}, "⁹¹Zr": {"I": "5/2", "γ/2π_MHz/T": -3.975, "Q_barn": -0.176, "natural_abundance_percent": 11.22, "tests_on_radicals": {"with pure d spin": {"all_electron_a_in_HSE06_MHz": 241, "VASP's_error_percent": {"HSE06": 16, "r²SCAN": 58}}, "with s-like spin": {"all_electron_a_in_HSE06_MHz": -255, "VASP's_error_percent": {"HSE06": -12, "r²SCAN": -9, "PBEsol": -10}}, "VASP's_error_in_b_in_HSE06_percent": 0}}}, "about_the_shells": "No symmetry was imposed on the runs. The approximate point group has those of the crystal's operations that keep the nearby atoms within 0.07 Å (0.2 Å in a flexible network, if its bonds match), and the main spins and their couplings within 15%, in HSE06 or on a mesh if one was run. Spins and tensors are averaged over it, since the supercell and its k-point often have less symmetry than the defect. Where they split like nuclei by more than that, the group found is too low. A shell is the nuclei of one element that lie about as far from the defect's middle and whose principal values match within about 5% of the largest, by symmetry or by chance. Its values are their mean, and its place, neighbours and axis are those of one of them. Only the defect's own atoms, those with the most spin and the most strongly coupled are given, and none that lies nearly as close to the defect's image in the next cell. The values are for one frozen structure, whose spin can be gathered on fewer atoms than ESR finds. A real centre that hops or tunnels between like distortions shows their average, and one on another of the host's sites may differ.", "approximate_point_group": "Cs", "shells": [{"nucleus": "¹⁴N", "count": 1, "role": "the defect's own and the one with the most spin in HSE06", "place_Å": "0.00 -0.43 -1.23", "neighbours": "1 Si at 1.74 Å and 2 Zr at 2.22 to 2.30 Å", "spin_on_each_atom": {"HSE06": 0.873, "DD-PBE0": 0.875, "r²SCAN": 0.855, "PBEsol": 0.792}, "spin_in_its_sphere_in_HSE06": {"s": 0.019, "p": 0.543}, "isotropic_a_MHz": {"HSE06": 23.1, "DD-PBE0": 23.1, "r²SCAN": 48.0, "PBEsol": 17.4}, "core's_part_of_a_in_HSE06_MHz": -39.0, "axial_b_MHz": {"HSE06": 38.9, "DD-PBE0": 39.0, "r²SCAN": 38.8, "PBEsol": 35.2}, "principal_values_in_HSE06_MHz": [101, -16.7, -14.9], "axis_of_b_in_HSE06": "1.00 0.00 0.00", "quadrupole_coupling_eQVzz/h_MHz": {"HSE06": 5.66, "DD-PBE0": 5.69, "r²SCAN": 5.57, "PBEsol": 5.21}, "η_in_HSE06": 0.21}, {"nucleus": "¹⁹F", "count": 1, "role": "the defect's own", "place_Å": "0.00 0.43 1.23", "from_the_nearest_atom_with_the_most_spin_Å": 2.61, "neighbours": "1 Si at 1.66 Å and 2 Zr at 2.34 to 2.61 Å", "spin_on_each_atom": {"HSE06": -0.001, "DD-PBE0": -0.001, "r²SCAN": -0.001, "PBEsol": -0.001}, "isotropic_a_MHz": {"HSE06": -12.1, "DD-PBE0": -12.3, "r²SCAN": -15.5, "PBEsol": -11.8}, "core's_part_of_a_in_HSE06_MHz": -0.05, "axial_b_MHz": {"HSE06": 2.29, "DD-PBE0": 2.27, "r²SCAN": 2.05, "PBEsol": 2.21}, "principal_values_in_HSE06_MHz": [-16.3, -12.6, -7.56]}, {"nucleus": "²⁹Si", "count": 1, "place_Å": "0.00 -1.71 -2.41", "from_the_nearest_atom_with_the_most_spin_Å": 1.74, "neighbours": "3 O at 1.62 to 1.63 Å and 1 N at 1.74 Å", "spin_on_each_atom": {"HSE06": 0.014, "DD-PBE0": 0.014, "r²SCAN": 0.01, "PBEsol": 0.013}, "spin_in_its_sphere_in_HSE06": {"s": -0.004, "p": -0.005, "d": 0.008}, "isotropic_a_MHz": {"HSE06": 33.7, "DD-PBE0": 33.7, "r²SCAN": 35.4, "PBEsol": 30.5}, "axial_b_MHz": {"HSE06": 1.01, "DD-PBE0": 1.01, "r²SCAN": 0.93, "PBEsol": 0.95}, "principal_values_in_HSE06_MHz": [35.7, 33.2, 32.1], "axis_of_b_in_HSE06": "0.00 0.92 -0.40"}, {"nucleus": "¹⁷O", "count": 2, "place_Å": "2.07 -1.66 0.15", "from_the_nearest_atom_with_the_most_spin_Å": 2.78, "neighbours": "1 Si at 1.63 Å and 2 Zr at 2.12 to 2.30 Å", "spin_on_each_atom": {"HSE06": 0.025, "DD-PBE0": 0.025, "r²SCAN": 0.029, "PBEsol": 0.036}, "spin_in_its_sphere_in_HSE06": {"s": 0.001, "p": 0.021}, "isotropic_a_MHz": {"HSE06": -10.2, "DD-PBE0": -10.2, "r²SCAN": -11.5, "PBEsol": -8.9}, "core's_part_of_a_in_HSE06_MHz": 3.39, "axial_b_MHz": {"HSE06": -4.47, "DD-PBE0": -4.43, "r²SCAN": -5.13, "PBEsol": -5.88}, "principal_values_in_HSE06_MHz": [-19.1, -5.76, -5.63], "axis_of_b_in_HSE06": "0.63 -0.59 0.50", "quadrupole_coupling_eQVzz/h_MHz": {"HSE06": -2.72, "DD-PBE0": -2.72, "r²SCAN": -2.49, "PBEsol": -2.35}, "η_in_HSE06": 0.89}, {"nucleus": "⁹¹Zr", "count": 1, "place_Å": "0.00 1.77 -1.01", "from_the_nearest_atom_with_the_most_spin_Å": 2.22, "neighbours": "6 O at 2.07 to 2.25 Å, 1 N at 2.22 Å and 1 F at 2.61 Å", "spin_on_each_atom": {"HSE06": -0.005, "DD-PBE0": -0.005, "r²SCAN": -0.007, "PBEsol": -0.005}, "spin_in_its_sphere_in_HSE06": {"s": -0.003, "p": -0.001, "d": -0.006}, "isotropic_a_MHz": {"HSE06": 14.4, "DD-PBE0": 14.4, "r²SCAN": 15.2, "PBEsol": 11.8}, "axial_b_MHz": {"HSE06": 1.07, "DD-PBE0": 1.08, "r²SCAN": 1.16, "PBEsol": 0.85}, "principal_values_in_HSE06_MHz": [16.5, 14.1, 12.6], "axis_of_b_in_HSE06": "0.00 1.00 0.05", "quadrupole_coupling_eQVzz/h_MHz": {"HSE06": -47.6, "DD-PBE0": -47.7, "r²SCAN": -48.1, "PBEsol": -48.0}, "η_in_HSE06": 0.15}, {"nucleus": "⁹¹Zr", "count": 1, "place_Å": "0.00 -1.82 0.60", "from_the_nearest_atom_with_the_most_spin_Å": 2.3, "neighbours": "6 O at 2.05 to 2.25 Å, 1 N at 2.30 Å and 1 F at 2.34 Å", "spin_on_each_atom": {"HSE06": -0.013, "DD-PBE0": -0.013, "r²SCAN": -0.015, "PBEsol": -0.013}, "spin_in_its_sphere_in_HSE06": {"s": -0.003, "p": -0.001, "d": -0.011}, "isotropic_a_MHz": {"HSE06": 8.57, "DD-PBE0": 8.43, "r²SCAN": 8.96, "PBEsol": 7.02}, "axial_b_MHz": {"HSE06": 0.57, "DD-PBE0": 0.58, "r²SCAN": 0.6, "PBEsol": 0.5}, "principal_values_in_HSE06_MHz": [9.72, 8.11, 7.89], "axis_of_b_in_HSE06": "0.00 0.72 -0.69", "quadrupole_coupling_eQVzz/h_MHz": {"HSE06": -44.7, "DD-PBE0": -44.9, "r²SCAN": -43.7, "PBEsol": -44.4}, "η_in_HSE06": 0.04}, {"nucleus": "¹⁷O", "count": 2, "place_Å": "2.05 1.61 -0.48", "from_the_nearest_atom_with_the_most_spin_Å": 2.99, "neighbours": "1 Si at 1.63 Å and 2 Zr at 2.12 to 2.33 Å", "spin_on_each_atom": {"HSE06": 0.012, "DD-PBE0": 0.011, "r²SCAN": 0.014, "PBEsol": 0.017}, "spin_in_its_sphere_in_HSE06": {"s": 0.001, "p": 0.009}, "isotropic_a_MHz": {"HSE06": -3.63, "DD-PBE0": -3.63, "r²SCAN": -4.48, "PBEsol": -3.03}, "core's_part_of_a_in_HSE06_MHz": 1.5, "axial_b_MHz": {"HSE06": -2.07, "DD-PBE0": -2.05, "r²SCAN": -2.44, "PBEsol": -2.78}, "principal_values_in_HSE06_MHz": [-7.77, -1.6, -1.5], "axis_of_b_in_HSE06": "0.40 0.91 0.12", "quadrupole_coupling_eQVzz/h_MHz": {"HSE06": -2.9, "DD-PBE0": -2.9, "r²SCAN": -2.69, "PBEsol": -2.59}, "η_in_HSE06": 0.79}, {"nucleus": "¹⁷O", "count": 2, "place_Å": "1.22 -1.69 -3.48", "from_the_nearest_atom_with_the_most_spin_Å": 2.85, "neighbours": "1 Si at 1.62 Å and 2 Zr at 2.13 to 2.28 Å", "spin_on_each_atom": {"HSE06": 0.012, "DD-PBE0": 0.012, "r²SCAN": 0.014, "PBEsol": 0.019}, "spin_in_its_sphere_in_HSE06": {"p": 0.01}, "isotropic_a_MHz": {"HSE06": -2.05, "DD-PBE0": -2.06, "r²SCAN": -2.57, "PBEsol": -1.27}, "core's_part_of_a_in_HSE06_MHz": 1.72, "axial_b_MHz": {"HSE06": -2.41, "DD-PBE0": -2.39, "r²SCAN": -2.87, "PBEsol": -3.29}, "principal_values_in_HSE06_MHz": [-6.87, 0.42, 0.3], "axis_of_b_in_HSE06": "-0.06 0.61 0.79", "quadrupole_coupling_eQVzz/h_MHz": {"HSE06": -2.8, "DD-PBE0": -2.81, "r²SCAN": -2.59, "PBEsol": -2.44}, "η_in_HSE06": 0.84}], "agreement_between_methods": {"about": "Each is against HSE06. The overlap is 1 − Σ|s − s′|/Σ(|s| + |s′|) over all atoms, and is 1 where their spins are the same. The counts and the mean are over the shells above that have a principal value of 5 MHz or more in HSE06, and the mean is of the changes' sizes, in the principal value whose axis lies nearest to that of HSE06's largest. DD-PBE0 has nearly HSE06's share of exact exchange in this host, so their agreement is little test.", "DD-PBE0": {"overlap_of_the_atoms'_spins": 1.0, "shells_with_the_same_sign_of_a": "8 of 8", "same_strongest_shell": true, "mean_change_in_the_largest_principal_value_percent": 1}, "r²SCAN": {"overlap_of_the_atoms'_spins": 0.97, "shells_with_the_same_sign_of_a": "8 of 8", "same_strongest_shell": true, "mean_change_in_the_largest_principal_value_percent": 14}, "PBEsol": {"overlap_of_the_atoms'_spins": 0.92, "shells_with_the_same_sign_of_a": "8 of 8", "same_strongest_shell": true, "mean_change_in_the_largest_principal_value_percent": 12}}, "host_crystal": {"space_group": "I4_1/amd", "primitive_cell_Å": ["3.3114 3.3114 2.9940", "-3.3114 -3.3114 2.9940", "3.3114 -3.3114 -2.9940"], "supercell_matrix": [[-3, -2, -2], [2, 0, -1], [0, -1, 2]], "nearest_image_Å": 13.8}, "run_times": ["a rough start in PBEsol or PBEsol+U, an HSE06 relaxation, and the couplings in HSE06 and then in the three other methods, in VASP (180 atoms): 18,989 s on 16 vCPUs (AMD EPYC)."]}